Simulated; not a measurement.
{"formula": "Ni5ZnAl2", "space_group": "Cmmm", "property": "relaxed structure and formation energy", "method": {"name": "r²SCAN", "program": "dft", "known_error": "On alloys and other crystals with few anions or none in our tests, it missed measured formation enthalpies by 0.05 eV per atom and volumes by 1.5% on average. Its competing phases and elements may have used any of our builds. Put on one zero, their energies agreed within 0.13 meV per atom in nine of ten, but about one magnetic run in fifty ended in another state."}, "notes": ["A learned potential took the relaxation's first steps, and DFT finished it. No distortion of lower symmetry was looked for, except any that an order of spins or orbitals brings, so the crystal may be unstable against one.", "The hull is built from a list of measured and predicted phases of these elements, in the same method. Most of those were relaxed by a learned potential and then loosely by DFT, which in a few left the potential's cell as it was.", "In our tests the cohesive energies of 22 transition metals missed by 0.4 eV per atom on average, and a compound carries its elements' errors in proportion.", "The states at the Fermi level are averaged over about 0.1 eV.", "A label such as Ni1 counts that element's sites, in the structure's order.", "The formation energy is relative to ferromagnetic fcc Ni, hcp Zn and fcc Al.", "Our list of phases has no other structure of this formula, so none was compared."], "structure": {"cell": {"a": 6.674, "b": 7.346, "c": 3.676}, "sites": [["Ni", "2a", 0, 0, 0], ["Ni", "4e", 0.25, 0.25, 0], ["Ni", "4h", 0.2646, 0, 0.5], ["Zn", "2b", 0.5, 0, 0], ["Al", "4j", 0, 0.2285, 0.5]], "relaxed_in": "r²SCAN", "before_relaxation": {"source": "a calculated one, made by putting other elements into a structure from the Materials Project or the Crystallography Open Database and relaxing it with the learned potential PET-OMat", "space_group": "Cmmm", "cell": {"a": 6.773, "b": 7.398, "c": 3.704}, "sites": [["Ni", "2a", 0, 0, 0], ["Ni", "4e", 0.25, 0.25, 0], ["Ni", "4h", 0.2636, 0, 0.5], ["Zn", "2b", 0.5, 0, 0], ["Al", "4j", 0, 0.2283, 0.5]]}}, "values": {"formation_energy_eV_per_atom": -0.456, "energy_above_hull_meV_per_atom": 0, "cohesive_energy_eV_per_atom": 4.45, "band_gap_eV": 0.0, "states_at_fermi_level_per_eV_per_atom": 0.24, "unenhanced_sommerfeld_coefficient_mJ_per_K2_per_mol_of_atoms": 0.56, "density_g_per_cm3": 7.61, "volume_Å3_per_atom": 11.26, "magnetic_order": "none", "dimensions_of_bonding": 3, "is_polar": false, "nearest_neighbours_Å": {"Ni–Zn": 2.42, "Ni–Al": 2.44, "Ni–Ni": 2.48}, "neighbours": {"Ni1": "8 Ni (4 at 2.48 and 4 at 2.55 Å) and 4 Al at 2.49 Å [cuboctahedron]", "Ni2": "2 Zn at 2.48 Å, 6 Ni (2 at 2.48 and 4 at 2.60 Å) and 4 Al at 2.49 Å [cuboctahedron]", "Ni3": "2 Zn at 2.42 Å, 4 Al (2 at 2.44 and 2 at 2.54 Å) and 6 Ni (2 at 2.55 and 4 at 2.60 Å) [cuboctahedron]", "Zn": "8 Ni (4 at 2.42 and 4 at 2.48 Å) and 4 Al at 2.71 Å [cuboctahedron]", "Al": "10 Ni (2 at 2.44, 6 at 2.49 and 2 at 2.54 Å) and 2 Zn at 2.71 Å [cuboctahedron]"}, "shortest_distances_of_other_pairs_Å": {"Al–Al": 3.35, "Zn–Zn": 3.68}, "lowest_mixture_of_other_formulas": [{"formula": "Ni2Al", "space_group": "Pmma", "share_of_atoms": 0.75, "formation_energy_eV_per_atom": -0.515, "structure_is_by_analogy": true}, {"formula": "NiZn", "space_group": "P4/mmm", "share_of_atoms": 0.25, "formation_energy_eV_per_atom": -0.254, "structure_is_from": "the Materials Project"}], "energy_above_that_mixture_meV_per_atom": -7}, "notes_on_the_results": {"notes": ["No lower state came from starting with parallel or opposed spins.", "Its electrons could fill whole bands, but these overlap the next by at least 0.85 eV."]}, "run_times": {"relaxation_and_ground_state": ["The learned potential PET-OMat, first guess at the structure, which DFT may not use (8 atoms): 8 s on 4 vCPUs (AMD EPYC).", "r²SCAN single point, 11 runs: from 5 s (8 atoms, 90 k-points, spin-polarised) to 59 s (16 atoms, 180 k-points, spin-polarised, light settings) on 4 vCPUs, summing to 3.9 min.", "r²SCAN relaxation (8 atoms, 448 k-points, 6 steps): 13 s on 4 vCPUs (Intel Xeon 6975P-C).", "r²SCAN single point with band energies (8 atoms, 512 k-points, bands at 382 k-points): 43 s on 4 vCPUs (Intel Xeon Platinum 8488C).", "Together these used 20 vCPU-minutes."]}}